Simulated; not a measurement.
{"formula": "C13H10BrClN2PdS", "space_group": "P-1", "property": "effective masses", "method": {"name": "r²SCAN+rVV10 without spin–orbit coupling or phonons, as the bare bands' conductivity masses, averaged over each edge's carriers at 300 K", "program": "The DFT code and BoltzTraP2 26.3.1"}, "notes": ["A carrier's mass is the harmonic mean over directions.", "The distance to the next band is the least at one k-point, among the states within 0.1 eV of the edge.", "A density-of-states mass gives the effective density of states at 300 K, and can lie under the conductivity mass where a band isn't parabolic.", "Values are capped at 50 mₑ. A heavier mass is only rough, and the interpolation's noise can make it far too light.", "Coordinates of k are in the reciprocal axes of the conventional cell."], "caution": "The crystal's structure or ground state is in some doubt; see the notes after the results.", "values": {"electron_mass_mₑ": 19, "electron_masses_by_direction_mₑ": {"at 27° from [10−1]": 9.4, "at 11° from [1−11]": 30, "at 17° from the normal to the ac plane": "over 50"}, "electron_density_of_states_mass_mₑ": 11, "effective_density_of_conduction_states_at_300_K_per_cm3": 8.7e+20, "conduction_bottom_at": "Γ", "distance_to_the_next_conduction_band_eV": 0.11, "hole_mass_mₑ": 5.9, "hole_masses_by_direction_mₑ": {"at 3° from [1−1−1]": 2.2, "at 27° from [111]": 27, "at 12° from [01−1]": 49}, "hole_density_of_states_mass_mₑ": 7.0, "effective_density_of_valence_states_at_300_K_per_cm3": 4.7e+20, "valence_top_at": "zone-boundary point k = (0, 0, 0.5)", "distance_to_the_next_valence_band_eV": 0.07}, "structure": {"cell": {"a": 7.195, "b": 8.803, "c": 11.229, "alpha": 106.59, "beta": 92.91, "gamma": 97.86}, "sites": [["N", "2i", 0.2223, 0.0835, 0.0174], ["N", "2i", 0.2641, 0.9423, 0.9807], ["H", "2i", 0.0852, 0.4403, 0.3696], ["H", "2i", 0.0791, 0.4677, 0.8581], ["H", "2i", 0.1384, 0.3616, 0.1445], ["H", "2i", 0.1892, 0.9784, 0.3907], ["H", "2i", 0.2227, 0.381, 0.9478], ["H", "2i", 0.2558, 0.0845, 0.7984], ["H", "2i", 0.2688, 0.3685, 0.7918], ["H", "2i", 0.3205, 0.961, 0.5798], ["H", "2i", 0.3985, 0.6862, 0.5151], ["H", "2i", 0.4296, 0.5383, 0.6718], ["Pd", "2i", 0.2842, 0.8167, 0.1006], ["C", "2i", 0.1181, 0.3224, 0.3236], ["C", "2i", 0.134, 0.2121, 0.3896], ["C", "2i", 0.1456, 0.2776, 0.1981], ["C", "2i", 0.1781, 0.0594, 0.335], ["C", "2i", 0.1899, 0.1253, 0.1413], ["C", "2i", 0.2074, 0.0138, 0.21], ["C", "2i", 0.2199, 0.4423, 0.8761], ["C", "2i", 0.2934, 0.9654, 0.7692], ["C", "2i", 0.3035, 0.8801, 0.8564], ["C", "2i", 0.3276, 0.8947, 0.6473], ["C", "2i", 0.3537, 0.7259, 0.8208], ["C", "2i", 0.3724, 0.74, 0.6111], ["C", "2i", 0.388, 0.6563, 0.698], ["S", "2i", 0.389, 0.6252, 0.9351], ["Br", "2i", 0.3251, 0.6887, 0.2635], ["Cl", "2i", 0.0954, 0.2651, 0.5463]], "relaxed_in": "r²SCAN+rVV10", "starting_structure": "a measured one from the Crystallography Open Database"}, "ground_state": {"method": "r²SCAN+rVV10", "program": "dft", "energy_above_hull_meV_per_atom": 343, "magnetic_order": "none"}, "notes_on_the_results": {"notes": ["Electrons, whose edge lies at Γ: 9.45 mₑ at 27° from [10−1], 30.3 at 11° from [1−11] and 64 at 17° from the normal to the ac plane, with a harmonic mean of 19.4. Their density-of-states mass, with all bands and valleys, is 10.6 mₑ. At the edge's own wavevector, the next band lies 0.17 eV higher. Among the states within 0.1 eV of the edge, that vertical distance falls to about 0.11 eV.", "The remaining notes are on the crystal's structure and ground state.", "In our tests on crystals of molecules, so narrow a gap in r²SCAN+rVV10 was typically 25 to 40% narrower than HSE06's."], "on_the_method": {"known_error": "We have no test on crystals of molecules or on bands as narrow as its electrons' and holes', whose masses depend strongly on the functional, and whose real carriers often hop as small polarons."}}, "run_times": {"this_property": ["r²SCAN+rVV10 single point with band energies, 5 runs (58 atoms, 18 k-points): from 6 s (bands at 1 k-point) to 2.0 min (bands at 320 k-points) on 16 vCPUs, summing to 4.1 min.", "BoltzTraP2, band interpolation and Boltzmann transport (58 atoms, 8 bands, 311 irreducible k-points): 3 s on 4 vCPUs (Intel Xeon).", "Together these used 66 vCPU-minutes."]}}